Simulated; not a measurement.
{"formula": "Rb2SrPu3O12", "space_group": "P-1", "property": "relaxed structure and formation energy", "method": {"name": "r²SCAN", "program": "dft", "known_error": "On compounds of Pa to Cm in our tests, with or without rVV10, it missed over 50 measured formation enthalpies by 0.07 to 0.08 eV per atom and 147 volumes by 2.2% on average."}, "notes": ["A learned potential took the relaxation's first steps, and DFT finished it. No distortion of lower symmetry was looked for, except any that an order of spins or orbitals brings, so the crystal may be unstable against one.", "The values with spin–orbit coupling rest on a further run, with no atom moved and the spins started along c. All the others leave it out. With Pa to Cm we haven't tested the coupling's effect on the formation energy against measurement, and it can differ much between functionals and between programs.", "The hull is built from a list of measured and predicted phases of these elements, in the same method. Most of those were relaxed by a learned potential and then loosely by DFT, which in a few left the potential's cell as it was.", "In our tests the cohesive energies of Th to Cm missed by up to 1 eV per atom.", "The density takes Pu's mass number as 244.", "A label such as Pu1 counts that element's sites, in the structure's order.", "The formation energy is relative to bcc Rb, fcc Sr (ferromagnetic in r²SCAN, unlike the real metal; the moments lower that metal by about 8 meV per Sr atom), distorted δ-Pu (not its usual form, antiferromagnetic in r²SCAN, unlike the real metal) and O₂ molecules.", "Our list of phases has no other structure of this formula, so none was compared.", "A partly filled 5f shell has several states in r²SCAN, and a calculation can end in one that is up to 0.1 eV per atom above the lowest, with another gap and another ranking of the magnetic orders. An order of the 5f electrons can distort a crystal far more here than it really does: in our tests it strained a cubic one by 3.5%.", "The moments on plutonium are the spins alone, without the orbital moment, which opposes the spin and is usually as large or larger. The real moments on plutonium, and their order, may be quite different, or they may vanish.", "Plutonium has no stable isotope, so this crystal is radioactive.", "With spin–orbit coupling a gap in r²SCAN is usually too narrow, so it needn't be nearer the real one than the gap without.", "r²SCAN can choose the wrong magnetic order, or give one to a crystal that really has none."], "caution": "Some of these results are doubtful; see the notes after them.", "structure": {"cell": {"a": 7.175, "b": 7.318, "c": 7.351, "alpha": 65.31, "beta": 64.82, "gamma": 65.03}, "sites": [["Rb", "2i", 0.348, 0.3935, 0.3968], ["Sr", "1a", 0, 0, 0], ["Pu", "1b", 0, 0, 0.5], ["Pu", "1c", 0, 0.5, 0], ["Pu", "1d", 0.5, 0, 0], ["O", "2i", 0.0045, 0.6882, 0.6832], ["O", "2i", 0.1954, 0.9861, 0.6065], ["O", "2i", 0.2005, 0.6026, 0.9835], ["O", "2i", 0.2269, 0.2581, 0.882], ["O", "2i", 0.2362, 0.8793, 0.2539], ["O", "2i", 0.4854, 0.8693, 0.8523]], "relaxed_in": "r²SCAN", "before_relaxation": {"source": "a calculated one from the Alexandria database", "space_group": "R-3m", "cell": {"a": 8.097, "c": 17.252}, "sites": [["Rb", "6c", 0, 0, 0.3867], ["Sr", "3a", 0, 0, 0], ["Pu", "9d", 0.5, 0, 0.5], ["O", "18h", 0.1244, 0.8756, 0.1544], ["O", "18h", 0.1571, 0.8429, 0.7255]]}}, "values": {"formation_energy_eV_per_atom": -2.596, "energy_above_hull_meV_per_atom": 18, "cohesive_energy_eV_per_atom": 5.21, "band_gap_eV": 1.08, "gap_is_direct": false, "least_direct_gap_eV": 1.15, "density_g_per_cm3": 6.48, "volume_Å3_per_atom": 16.83, "magnetic_order": "ferrimagnetic", "kind_of_order_is_decided_in_this_method": true, "net_moment_μB_per_formula_unit": 2.0, "formation_energy_with_spin_orbit_eV_per_atom": -2.68, "band_gap_with_spin_orbit_eV": 0.79, "dimensions_of_bonding": 3, "is_polar": false, "nearest_neighbours_Å": {"Pu–O": 1.78, "Sr–O": 2.65, "Rb–O": 2.76}, "neighbours": {"Rb": "9 O (1 at 2.76 and 8 at 3.09 to 3.28 Å)", "Sr": "10 O (4 at 2.65, 4 at 2.68 and 2 at 3.01 Å)", "Pu1 and Pu2": "6 O (2 at 1.83 and 4 at 2.05 to 2.15 Å, the nearest two 180° apart) [PuO₆ octahedron, uneven bonds, angles 86 to 94°]", "Pu3": "6 O (2 at 1.78, 2 at 2.21 and 2 at 2.26 Å, the nearest two 180° apart) [PuO₆ octahedron, uneven bonds, angles 83 to 97°]", "O1": "2 Pu at 2.10 and 2.15 Å (137° apart) and 2 Rb at 3.15 and 3.17 Å", "O2 and O3": "1 Pu at 1.83 Å, 1 Sr at 2.65 to 2.68 Å and 2 Rb at 3.15 to 3.28 Å", "O4 and O5": "2 Pu at 2.05 to 2.26 Å (129 to 130° apart), 1 Sr at 2.65 to 2.68 Å and 1 Rb at 3.09 to 3.10 Å", "O6": "1 Pu at 1.78 Å, 1 Rb at 2.76 Å and 1 Sr at 3.01 Å"}, "shortest_distances_of_other_pairs_Å": {"Sr–Pu": 3.59, "Pu–Pu": 3.89}, "lowest_mixture_of_other_formulas": [{"formula": "RbPuO4", "space_group": "P2_1/c", "share_of_atoms": 0.667, "formation_energy_eV_per_atom": -2.411, "structure_is_by_analogy": true}, {"formula": "SrPuO4", "space_group": "Pbcm", "share_of_atoms": 0.333, "formation_energy_eV_per_atom": -3.02, "structure_is_by_analogy": true}], "energy_above_that_mixture_meV_per_atom": 18}, "notes_on_the_results": {"notes": ["The crystal's relaxation began in space group R-3m with 18 atoms in the primitive cell, and didn't keep that symmetry.", "Through its 10 O, Sr shares faces with 2 Pu, and edges with 4 Pu. Through their 6 O, Pu1 and Pu2 each share edges with 2 Sr, and corners with 4 Pu (Pu–O–Pu 129 to 137°). Through its 6 O, Pu3 shares faces with 2 Sr, and corners with 4 Pu (Pu–O–Pu 129 to 130°). That count leaves out Rb.", "Against the structure on which the magnetic orders were first compared, the lowest one's relaxation strains the crystal by up to 3.5% and shifts atoms by up to 1.10 Å.", "The band gap is indirect, from the zone-boundary point k = (0, 0.5, 0) to the zone-boundary point k = (0.5, 0.5, 0.5). Both edges of the gap belong to the majority spin. The least direct gap within one spin lies at the zone-boundary point k = (0, 0.5, 0.5). r²SCAN puts the filled 5f levels of plutonium too high and the empty ones too low, so the real gap may be much wider than r²SCAN's, as it was by 1.5 to 2 eV in our tests of three dioxides. Here k is in the reciprocal axes of the conventional cell."]}, "run_times": {"relaxation_and_ground_state": ["The learned potential PET-OMat, first guess at the structure, which DFT may not use (18 atoms): 7 s on 4 vCPUs (Intel Xeon).", "r²SCAN single point, 3 runs (18 atoms): from 18 s (4×4×4 k-mesh, light settings) to 33 s (3×3×3 k-mesh, spin-polarised) on 4 vCPUs (Intel Xeon), summing to 82 s.", "r²SCAN single point, 18 runs (spin-polarised): from 14 s (18 atoms, 6×6×6 k-mesh) to 3.8 min (36 atoms, 32 k-points, light settings) on 16 vCPUs, summing to 18 min.", "r²SCAN relaxation, 4 runs (spin-polarised): from 2.5 min (18 atoms, 5×5×5 k-mesh, 9 steps) to 61 min (36 atoms, 72 k-points, 24 steps) on 16 vCPUs, summing to 80 min.", "r²SCAN single point with band energies, 3 runs (18 atoms, spin-polarised): from 67 s (3×3×3 k-mesh, bands at 19 k-points) to 5.3 min (150 k-points, bands at 156 k-points) on 16 vCPUs, summing to 7.8 min.", "r²SCAN+SOC single point with band energies, 2 runs (18 atoms, 3×3×3 k-mesh): 9.6 min (bands at 19 k-points) and 29 min (with a search for the band edges over many further k-points) on 16 vCPUs.", "Together these used 39 vCPU-hours."]}}